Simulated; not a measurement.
{"formula": "Tl2TcI4Br2", "space_group": "C2/m", "property": "magnetic ground state among collinear orders", "method": {"name": "r²SCAN+rVV10", "program": "dft", "known_error": "On insulators without a U in our tests, it told rightly whether a magnet has a net moment or is an antiferromagnet in 124 of 135, missed measured ordered moments by 0.4 μB on average, and gave an order to 9 of 22 that really have none. Its competing phases and elements may have used any of our builds. Put on one zero, their energies agreed within 0.13 meV per atom in nine of ten, but about one magnetic run in fifty ended in another state."}, "notes": ["The moments are spins alone, and a site's is that within a sphere whose radius is about 0.4 of its atom's shortest bond. That holds only a third to three quarters of a 4d or 5d ion's spin.", "The values with spin–orbit coupling rest on a further run, with no atom moved and the spins started along c. All the others leave it out.", "Without a U, the gap in r²SCAN+rVV10 of a compound with moments on an open d shell can be several times too narrow.", "With spin–orbit coupling a gap in r²SCAN+rVV10 is usually too narrow, so it needn't be nearer the real one than the gap without."], "caution": "Some of these results are doubtful; see the notes after them.", "structure": {"cell": {"a": 12.617, "b": 7.814, "c": 7.967, "beta": 128.19}, "sites": [["Tl", "4i", 0.2493, 0, 0.7193], ["Tc", "2a", 0, 0, 0], ["I", "8j", 0.0337, 0.2455, 0.793], ["Br", "4i", 0.2487, 0, 0.2998]], "relaxed_in": "r²SCAN+rVV10", "starting_structure": "a calculated one from the Alexandria database"}, "values": {"magnetic_order": "antiferromagnetic", "kind_of_order_is_decided_in_this_method": true, "net_moment_μB_per_formula_unit": 0.0, "site_moments_μB": {"Tc": [2.14, -2.14], "Br": [0.04, -0.04]}, "with_spin_orbit": {"sizes_of_spin_moments_μB": {"Tc": 2.13}}, "without_it_on_the_same_k_points": {"sizes_of_spin_moments_μB": {"Tc": 2.14}}, "list_of_orders": [{"order": "the ground state's order (spins opposed in all of the Tc–Tc pairs at 7.43 Å and all at 7.52 Å)", "energy_meV_per_magnetic_atom": -16.5}, {"order": "spins opposed in half of the Tc–Tc pairs at 7.43 Å and half at 7.52 Å", "energy_meV_per_magnetic_atom": -13.9}, {"order": "spins opposed in none of the Tc–Tc pairs at 7.43 Å and all at 7.52 Å", "energy_meV_per_magnetic_atom": -10.7}, {"order": "spins opposed in all of the Tc–Tc pairs at 7.43 Å and none at 7.52 Å", "energy_meV_per_magnetic_atom": -9.4}, {"order": "parallel spins", "energy_meV_per_magnetic_atom": 0}]}, "ground_state": {"method": "r²SCAN+rVV10", "program": "dft", "energy_above_hull_meV_per_atom": 0}, "notes_on_the_results": {"notes": ["By their coarse meshes of k-points, the list's energies can be several meV off.", "Spins are opposed in all of the Tc–Tc pairs at 7.42 Å and in all at 7.51 Å. The spins form alternating (100) layers, 5.0 Å apart. With its spins parallel, the net moment is 3.00 μB per formula unit, which counts the spin outside the spheres too.", "This is the lowest state found from six collinear starts. The list's distances and energies, per Tc, are from rougher runs with fewer k-points, on the structure relaxed from parallel spins. With the two compared states relaxed and with the full k-points, this state lies 16.5 meV per Tc below parallel spins. The list leaves out the state without moments, which lies at +1267."]}}